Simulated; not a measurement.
{"formula": "Mg2B2O5", "space_group": "P-1", "property": "Seebeck coefficient against doping and temperature", "of": {"carriers": "holes"}, "method": {"name": "Boltzmann equation at a constant relaxation time, on HSE06's bands with spin–orbit coupling, as our own script fitted them to its levels and r²SCAN's", "program": "The DFT code and BoltzTraP2 26.3.1", "known_error": "In our only tests with gaps over 1 eV in r²SCAN, on three oxides and TiCoSb, whose gaps reach 2.2 eV, it fell short of all 14 measured coefficients, typically by a third. Our checks add no k-points between the lines that a note describes, so a value can occasionally be off by several times what they show, above all where many bands cross near an edge, as in a supercell."}, "notes": ["Each mass is that of one parabolic band with as many holes and the same conductivity or Seebeck coefficient.", "The values without an axis are for grains of all orientations side by side. In so low a symmetry the axes are the conductivity's principal ones, which are found anew at each doping and temperature.", "While one sign of carrier conducts, the coefficient depends on how the relaxation time changes with energy, and not on its length. The second set of values has scattering in proportion to the density of states, which in doped crystals missed measurements by more, nearly always falling short, and sometimes had the wrong sign.", "Doping only moves the Fermi level in the static crystal's bands, which is crude at 10²¹ per cm³. Phonon drag and polarons are left out, and whether the crystal can be so doped or so heated isn't calculated.", "The remaining notes are on the crystal's structure and ground state.", "The gap in r²SCAN is typically 20 to 30% too narrow, by our tests."], "caution": "Some of these results are doubtful; see the notes after them.", "values": {"net_doping_per_cm3": [1e+18, 1e+19, 1e+20, 1e+21], "seebeck_coefficient_microvolt_per_K": {"300 K": [739, 540, 343, 150], "600 K": [792, 594, 395, 196], "900 K": [822, 624, 425, 226]}, "seebeck_coefficient_with_scattering_by_density_of_states_microvolt_per_K": {"300 K": [695, 497, 299, 108], "600 K": [772, 574, 376, 182], "900 K": [817, 618, 420, 224]}, "seebeck_coefficient_by_axis_microvolt_per_K": {"best conducting": {"300 K": [737, 539, 341, 148], "600 K": [796, 597, 399, 202], "900 K": [833, 634, 436, 239]}, "second": {"300 K": [739, 540, 343, 149], "600 K": [784, 585, 387, 184], "900 K": [801, 603, 404, 201]}, "third": {"300 K": [771, 573, 376, 193], "600 K": [833, 635, 436, 238], "900 K": [874, 676, 478, 280]}}, "conductivity_over_relaxation_time_1e18_per_ohm_m_s": {"300 K": [0.0059, 0.059, 0.58, 5.1], "600 K": [0.0035, 0.035, 0.35, 3.1], "900 K": [0.0025, 0.025, 0.25, 2.3]}, "conductivity_over_relaxation_time_by_axis_1e18_per_ohm_m_s": {"best conducting": {"300 K": [0.0094, 0.094, 0.92, 8.0], "600 K": [0.0056, 0.056, 0.55, 5.0], "900 K": [0.0041, 0.041, 0.41, 3.8]}, "second": {"300 K": [0.0078, 0.078, 0.77, 6.7], "600 K": [0.0046, 0.046, 0.45, 4.0], "900 K": [0.0031, 0.03, 0.3, 2.7]}, "third": {"300 K": [0.00051, 0.0051, 0.051, 0.48], "600 K": [0.00042, 0.0042, 0.042, 0.4], "900 K": [0.00037, 0.0037, 0.037, 0.36]}}, "fermi_level_below_the_valence_band_top_eV": {"300 K": [-0.17, -0.11, -0.05, 0.02], "600 K": [-0.39, -0.27, -0.15, -0.03], "900 K": [-0.63, -0.45, -0.27, -0.09]}, "conductivity_mass_in_electron_masses": {"300 K": [4.8, 4.8, 4.8, 5.6], "600 K": [8.0, 8.0, 8.1, 9.0], "900 K": [11, 11, 11, 12]}, "seebeck_mass_in_electron_masses": {"300 K": [6.7, 6.7, 6.6, 6.1], "600 K": [5.0, 5.0, 5.0, 4.6], "900 K": [4.3, 4.2, 4.2, 4.0]}, "highest_power_factor_over_relaxation_time_1e10_W_per_m_K2_s": {"300 K": 12, "600 K": 12, "900 K": 12}, "doping_at_that_power_factor_per_cm3": {"300 K": 7e+20, "600 K": 1e+21, "900 K": 1e+21}, "seebeck_coefficient_at_that_power_factor_microvolt_per_K": {"300 K": 181, "600 K": 196, "900 K": 226}, "gap_of_these_bands_eV": 7.17}, "structure": {"cell": {"a": 3.111, "b": 6.162, "c": 9.202, "alpha": 104.43, "beta": 90.26, "gamma": 92.08}, "sites": [["Mg", "2i", 0.2313, 0.2098, 0.3543], ["Mg", "2i", 0.2657, 0.6271, 0.8973], ["B", "2i", 0.1644, 0.1205, 0.8308], ["B", "2i", 0.1995, 0.6817, 0.3569], ["O", "2i", 0.0632, 0.8618, 0.3001], ["O", "2i", 0.2357, 0.3042, 0.9466], ["O", "2i", 0.2416, 0.4775, 0.2583], ["O", "2i", 0.2708, 0.7249, 0.5053], ["O", "2i", 0.2771, 0.9069, 0.8197]], "relaxed_in": "r²SCAN", "starting_structure": "a measured one from the Crystallography Open Database"}, "ground_state": {"method": "r²SCAN", "program": "dft", "energy_above_hull_meV_per_atom": 0, "magnetic_order": "none"}, "notes_on_the_results": {"notes": ["The bands are r²SCAN's, corrected by a fit to HSE06's own levels at 45 k-points. Near the edges the fit misses a point that is left out of it by about 4 meV, on average.", "The bands have a gap of 7.17 eV, against a gap of 6.04 eV in r²SCAN with spin–orbit coupling.", "Within 0.3 eV of their top, the valence bands have maxima at the zone-boundary point k = (0.5, 0, 0) (one valley) and at a point near k = (0.25, 0.17, −0.25) (2 valleys, 0.23 eV lower). Here k is in the reciprocal axes of the conventional cell. Valleys with a barrier of under 15 meV between them count as one. Where two bands cross, the interpolation can make the crossing look like a valley.", "The sums count the calculated bands' states within 1.2 eV of the band edges, with BoltzTraP2's limit on the Fermi function's argument (fd._FD_XMAX) set to 60. For the second set, our script finds the mean squared velocity at each energy in bins of 0.005 meV, on up to eight randomly shifted k-meshes.", "BoltzTraP2 interpolated the bands from 2,084 k-points that symmetry leaves distinct, and misses further points near the edges by about 1 meV. The crystal's lattice planes lie up to 8.9 Å apart, so each k-point near a band edge was put on a line of 16 across the zone, at right angles to those planes. As a check, the sums were repeated with lines of half as many, and with a Fourier series that is smoother from one line to the next, each time with other random shifts. That changes the given tables of Seebeck coefficients and conductivities by 1% or less, with a coefficient's size taken as at least 86 μV/K and at most 500.", "The highest power factor is sought among the dopings of 10¹⁷ to 10²¹ per cm³ that give the coefficient the carriers' own sign, and leave the Fermi level within 0.5 eV of the gap. At 600 and 900 K it is still rising at one of those limits."]}, "run_times": {"this_property": ["r²SCAN+SOC single point with band energies, 19 runs (18 atoms, 60 k-points): from 13 s (bands at 14 k-points) to 2.5 min (bands at 129 k-points) on 16 vCPUs, summing to 14 min.", "Gaussian-process model of a hybrid's correction to the bands, 3 runs: 1 to 2 s each on 4 vCPUs (Intel Xeon), summing to 5 s.", "HSE06+SOC single point with band energies, 2 runs (18 atoms, 24 k-points, light settings): 97 s (bands at 18 k-points) and 1.7 min (bands at 13 k-points) on 16 vCPUs (AMD EPYC).", "BoltzTraP2, band interpolation and Boltzmann transport, 3 runs (18 atoms, 11 bands): from 45 s (1,044 irreducible k-points) to 75 s (2,084 irreducible k-points) on 4 vCPUs (AMD EPYC), summing to 3.1 min.", "BoltzTraP2, band interpolation and search for valleys (18 atoms, 11 bands, 292 irreducible k-points): 6 s on 4 vCPUs (AMD EPYC).", "Together these used 4.9 vCPU-hours."]}}